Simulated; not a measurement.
{"formula": "CaEuBr4", "space_group": "P2/m", "property": "band gap", "method": {"name": "HSE06, without phonons or spin–orbit coupling", "program": "our DFT code", "known_error": "In our tests on three rock-salt chalcogenides of divalent europium, HSE06's gap was 1 to 1.5 eV narrower than the measured one, and we have no test on its other compounds."}, "notes": ["With divalent europium this gap depends on the code: VASP's is usually about 0.3 eV narrower than our DFT code's.", "HSE06 with spin–orbit coupling isn't set up here for magnets.", "The remaining notes are on the crystal's structure and ground state.", "r²SCAN can make the volume of a compound of divalent Eu 5% too small.", "r²SCAN puts europium's filled 4f states too high, so the real gap may be much wider than r²SCAN's.", "r²SCAN+rVV10 can choose the wrong magnetic order, or give one to a crystal that really has none."], "caution": "The crystal's structure or ground state is in some doubt; see the notes after the results.", "structure": {"cell": {"a": 6.631, "b": 4.355, "c": 7.569, "beta": 112.23}, "sites": [["Ca", "1a", 0, 0, 0], ["Eu", "1f", 0, 0.5, 0.5], ["Br", "2m", 0.2543, 0, 0.7629], ["Br", "2n", 0.252, 0.5, 0.2399]], "relaxed_in": "r²SCAN+rVV10", "starting_structure": "a calculated one from the Alexandria database"}, "values": {"band_gap_eV": 3.33, "gap_type": "direct", "valence_top_at": "Γ", "conduction_bottom_at": "Γ", "least_direct_gap_eV": 3.33, "band_gap_with_spin_orbit_eV": null}, "ground_state": {"method": "r²SCAN+rVV10", "program": "our DFT code", "energy_above_hull_meV_per_atom": 35, "band_gap_eV": 1.2, "magnetic_order": "ferromagnetic", "kind_of_order_is_decided_in_this_method": false}, "notes_on_the_results": {"notes": ["Both edges belong to the majority spin.", "The remaining notes are on the crystal's structure and ground state.", "The magnetic order is undecided, since the lowest states are too close to rank with confidence.", "The gap depends on the order: in r²SCAN+rVV10 and on the same k-points, another state, with opposed spins and no net moment, has a gap that is 0.11 eV wider."]}, "run_times": {"this_property": ["Our DFT code, HSE06 single point with band energies (6 atoms, 50 k-points, bands at 7 k-points, spin-polarised): 18 s on 16 vCPUs (Intel Xeon)."]}}